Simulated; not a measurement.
{"formula": "SrZr4(AsO4)6", "space_group": "R-3", "property": "point defect", "of": {"defect": "N on O's site", "site": ["O", "18f", 0.0131, 0.1811, 0.0862]}, "method": {"name": "DD-RSH-CAM supercell at one k-point, with the atoms held where r²SCAN left them after a search in PBEsol, and corrected for its size", "program": "VASP 6.6.1, with our DFT code for the band gap and the permittivities, and pydefect 0.10.1 for the correction", "known_error": "Four deep acceptors' levels were 0.4 to 1.2 eV deeper than measured."}, "notes": ["VASP then ran DD-RSH-CAM on three of the defect's structures and on the perfect cell, with the atoms held. Those are the states that were stable in r²SCAN or might become so, and the hybrid hasn't tested any other charge. The valence-band top is the perfect cell's highest level, moved by r²SCAN's step from its k-point to the true top, and the gap of 9.0 eV is DD-RSH-CAM's by our DFT code. DD-RSH-CAM's share of exact exchange falls from 100% at short range to 33% at long range, which is the inverse of the crystal's electronic permittivity, and is half way between at 0.4 Å. Where a band edge is made of d levels whose shell isn't full, DD-RSH-CAM's gap can be far too wide: by 1 to 3 eV in the monoxides from MnO to NiO (Liu et al., 2020, J. Phys.: Condens. Matter 32, 015502). In our tests it is 0.7 eV too wide in TiO₂, whose shell is empty, and in LiCoO₂, whose cobalt has no moment, it is 6.5 eV where HSE06 gives 4.2.", "Each charge's spin was chosen at a k-point that splits degenerate levels, and in PBEsol unless another came close there, so a higher one may be the true one. Only the nearest neighbours are listed, so longer bonds may be left out.", "The remaining notes are on the crystal's structure and ground state.", "The gap in r²SCAN is typically 20 to 30% too narrow, by our tests."], "caution": "Some of these results are doubtful; see the notes after them.", "structure": {"cell": {"a": 8.992, "c": 24.056}, "sites": [["Sr", "3a", 0, 0, 0], ["Zr", "6c", 0, 0, 0.1469], ["Zr", "6c", 0, 0, 0.3561], ["As", "18f", 0.0073, 0.287, 0.7477], ["O", "18f", 0.0131, 0.1811, 0.0862], ["O", "18f", 0.0019, 0.8111, 0.192], ["O", "18f", 0.0727, 0.2191, 0.4016], ["O", "18f", 0.0805, 0.216, 0.696]], "relaxed_in": "r²SCAN", "starting_structure": "a calculated one from the Materials Project"}, "values": {"host_band_gap_eV": 8.98, "stable_charges": [1, 0, -1], "transition_levels": [{"charges": "+1/0", "above_valence_band_eV": 3.37, "below_conduction_band_eV": 5.61}, {"charges": "0/-1", "above_valence_band_eV": 4.74, "below_conduction_band_eV": 4.24}]}, "ground_state": {"method": "r²SCAN", "program": "our DFT code", "energy_above_hull_meV_per_atom": 0, "magnetic_order": "none"}, "notes_on_the_results": {"notes": ["Charges from +1 to −1 were calculated, in a supercell of 105 atoms whose images lie 9.6 Å apart. There, at one mean-value k-point, away from Γ, VASP relaxed 13 defect structures with PBEsol, and then, with r²SCAN, the best at each charge that the defect held. A relaxation stops, often at its first step in the second functional, once it is predicted to gain under 4 meV more in the first or 8 meV in the second, and that gain is counted. One that runs out of steps may have up to 50 meV left. The size correction (after Kumagai and Oba) uses a static permittivity of 9.4 to 12.5 by axis. Of three sites it is on the one that is lowest at a charge of −1, by 0.00 and 0.19 eV in PBEsol. Its other charges were started only there, and on another site its levels may differ. Of the four sites that O has, only three were calculated.", "As the Fermi level rises through the gap, the defect's charge goes from +1 to 0, then −1. (+1/0) lies 3.37 eV above the valence-band top and 5.61 eV below the conduction-band bottom. (0/−1) lies 4.74 eV above the valence-band top and 4.24 eV below the conduction-band bottom.", "Counting from the valence-band top, the study from r²SCAN's energies, in HSE06's gap of 6.4 eV, has (+1/0) at 1.57 eV; (0/−1) at 2.80 eV. That puts (+1/0) 4.83 eV and (0/−1) 3.61 eV below HSE06's conduction-band bottom.", "At a charge of −1, it has 1 As at 1.69 Å, 1 Zr at 2.05 Å and 1 Sr at 2.52 Å, where O had 1 As at 1.69 Å, 1 Zr at 2.15 Å and 1 Sr at 2.60 Å. At a charge of 0, with one unpaired electron and 86% of the atoms' spin on one N, it has 1 As at 1.77 Å, 1 Zr at 2.25 Å and 1 Sr at 2.65 Å, where O had 1 As at 1.69 Å, 1 Zr at 2.15 Å and 1 Sr at 2.60 Å. At a charge of +1, with two unpaired electrons and 88% of the atoms' spin on one N, it has 1 As at 1.85 Å and 1 Zr at 2.37 Å, where O had 1 As at 1.69 Å and 1 Zr at 2.15 Å, and lies 0.3 Å off the site.", "At a charge of +1, DD-RSH-CAM leaves a force of 0.9 eV/Å, net of any in the perfect cell, on an atom, so that state might gain up to some tenths of an eV by relaxing."]}, "run_times": {"this_property": ["Our DFT code, r²SCAN DFPT permittivity and Born charges with their ground state (35 atoms, 16 k-points, further k-points of its own for the field's response): 38 s on 16 vCPUs (AMD EPYC).", "Our DFT code, RPA@r²SCAN dielectric matrix at one q-point with its ground state (35 atoms, 1 k-point, 2,343 empty bands, 100 eV screening cutoff): 75 s on 16 vCPUs (AMD EPYC).", "Our DFT code, DD-RSH-CAM single point (35 atoms, 16 k-points): 93 s on 16 vCPUs (AMD EPYC).", "Our DFT code, DD-RSH-CAM's screened stand-in single point with band energies (35 atoms, 16 k-points, bands at 2 k-points): 2.3 min on 16 vCPUs (AMD EPYC).", "Our DFT code, r²SCAN single point (35 atoms, 16 k-points): 10 s on 4 vCPUs (AMD EPYC).", "Our DFT code, HSE06 single point with band energies (35 atoms, 16 k-points, bands at 2 k-points): 2.6 min on 16 vCPUs (AMD EPYC).", "Our DFT code, r²SCAN single point with band energies (35 atoms, 50 k-points, bands at 4 k-points): 12 s on 16 vCPUs (AMD EPYC).", "Our DFT code, r²SCAN DFPT Γ-point phonons, permittivity and Born charges with their ground state (35 atoms, 16 k-points, further k-points of its own for the field's response): 83 s on 16 vCPUs (AMD EPYC).", "pydefect, finite-size charge corrections, 14 runs: 2 to 3 s each on 4 vCPUs, summing to 38 s.", "Its runs, timed or not, include those on the perfect crystal, and the semilocal search for the defect's structures."]}}